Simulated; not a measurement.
{"material": "La₂Ni₃ on AlN(000-1)", "family": "contacts to nitride semiconductors", "design": {"semiconductor": "AlN", "face": "(000-1)", "contact": "La2Ni3"}, "name": "La₂Ni₃ on AlN(000-1)", "semiconductor": "AlN", "semiconductor_face": "(000-1)", "contact": "La2Ni3", "contact_structure": "relaxed from COD 1540869", "contact_space_group": "Cmce", "spin": "none, so any magnetic order is left out", "terminating_element": null, "segregated_element": null, "method": "Periodic cells of alternating semiconductor and contact, each with two interfaces and its own orientation of the contact, which takes the strain. The learned potential PET-MAD chose each cell's endings and arrangement. Our DFT code then relaxed all but the semiconductor's middle in r²SCAN (PAW, 480 eV). A barrier joins r²SCAN's Fermi level to the bulk's HSE06 band edges through the electrostatic potential in that middle, with spin–orbit coupling in the valence edge. It is the named face's, and the interface energy is the mean of that face's and the opposite one's. The interface energy is against the bulk semiconductor and the strained contact, whose strain energy is the learned potential's, at the chemical potentials given, which are in the middle of any range that is left free, and against the pure element for any added atoms. That with no reservoir has each cell at the potentials that favour it least, of those that the two crystals allow. A relaxation has settled once its forces are under 0.12 eV/Å and the next step promises under 0.03 eV, or once they are under 0.35 eV/Å and two steps have gained under 0.03 eV.", "check_against_measurements": {"summary": "This method failed its comparison with measurements on such contacts. Against published electron barriers of 13 contacts on GaN and AlN, it was 1.16 eV off (root mean square), though studies of n-type and p-type layers differ by more than that among themselves. Within one study, the difference between two contacts was 1.00 eV off, which is worse than the 0.42 eV of predicting none. AlGaN₂, BN, most compounds and interface energies are unchecked. That comparison came before the search was made to favour stoichiometric faces, and a rerun of most of its cases was still worse than predicting none. The calculated gaps of GaN and AlN are 3.15 and 5.61 eV, against a measured 3.43 (Liu et al., MRS Proceedings) and 6.02 (Physical Review B 82, 075208, 2010). So these values are this method's, and aren't known to be a real contact's.", "properties": {}}, "notes": ["with one cell, the barrier is that of the arrangement found, and another search could give a different one", "on this polar face the barrier is rough, as the potential's slope in the semiconductor's middle is followed in a straight line to the face", "every interface is clean and at 0 K; the search lets the outer 3 to 4 Å of each crystal mix, which for a reactive metal can take up most or all of the contact, as that may be only 11 Å thick", "the search is short and can miss the lowest arrangement, and the barriers have no image lowering or band bending", "the k-mesh is shifted to leave out the zone's centre, so states at a band's very edge aren't sampled; a negative barrier means that the Fermi level lies in the band, and its size is rough", "VASP supplied the band edges' small steps from the k-mesh to the true extrema, and the spin–orbit shift", "in choosing the cells, any more or less N than a stoichiometric face has was priced at whichever end of the semiconductor's range of chemical potentials favours it least", "the search could add or remove outer atoms, so the element that meets the contact needn't be the one that usually ends this face"], "electron_barrier_eV": 2.68, "hole_barrier_eV": 2.93, "hse06_band_gap_eV": 5.61, "interface_energy_J_per_m2": 1.3, "interface_energy_with_no_reservoir_J_per_m2": 1.31, "values_are": "means over the cells", "cells_without_a_result": 0, "barrier_standard_error_eV": 0.27, "barrier_standard_error_is": "from the 0.27 eV by which such a contact's cells usually scatter", "chemical_potentials_against_the_elements_eV": {"Al": -1.63, "N": -1.63, "La": -0.34, "Ni": -0.23}, "cells": [{"contact_face": "(010)", "contact_strains_percent": [1.8, -6.1], "area_angstrom2": 75.2, "formula": "Al81La21N81Ni32", "electron_barrier_eV": 2.68, "hole_barrier_eV": 2.93, "interface_energy_J_per_m2": 1.3, "rough_electron_barrier_at_the_opposite_face_eV": 2.58, "k_mesh": [4, 4, 1], "largest_force_eV_per_angstrom": 0.063, "relaxation_settled": true, "thickest_mixed_layer_angstrom": 0.0, "contact_atoms": 53, "contact_atoms_over_3.6_angstrom_from_the_semiconductors": 36, "structure_from_the_learned_potential": {"lattice_angstrom": [[9.318, 0.0, 0.0], [4.659, 8.069, 0.0], [-1.319, 1.8, 35.867]], "species": ["La", "La", "La", "La", "Ni", "Ni", "Ni", "Ni", "Ni", "Ni", "Ni", "Al", "Al", "Al", "Al", "Al", "Al", "Al", "Al", "Al", "N", "N", "N", "N", "N", "N", "N", "N", "N", "Al", "Al", "Al", "Al", "Al", "Al", "Al", "Al", "Al", "N", "N", "N", "N", "N", "N", "N", "N", "N", "Al", "Al", "Al", "Al", "Al", "Al", "Al", "Al", "Al", "N", "N", "N", "N", "N", "N", "N", "N", "N", "Al", "Al", "Al", "Al", "Al", "Al", "Al", "Al", "Al", "N", "N", "N", "N", "N", "N", "N", "N", "N", "Al", "Al", "Al", "Al", "Al", "Al", "Al", "Al", "Al", "N", "N", "N", "N", "N", "N", "N", "N", "N", "Al", "Al", "Al", "Al", "Al", "Al", "Al", "Al", "Al", "N", "N", "N", "N", "N", "N", "N", "N", "N", "Al", "Al", "Al", "Al", "Al", "Al", "Al", "Al", "Al", "N", "N", "N", "N", "N", "N", "N", "N", "N", "Al", "Al", "Al", "Al", "Al", "Al", "Al", "Al", "Al", "N", "N", "N", "N", "N", "N", "N", "N", "N", "Al", "Al", "Al", "Al", "Al", "Al", "Al", "Al", "Al", "N", "N", "N", "N", "N", "N", "N", "N", "N", "Ni", "La", "La", "La", "La", "La", "Ni", "Ni", "Ni", "Ni", "Ni", "Ni", "Ni", "Ni", "Ni", "Ni", "Ni", "Ni", "La", "La", "La", "La", "La", "La", "La", "La", "Ni", "Ni", "Ni", "Ni", "Ni", "Ni", "Ni", "Ni", "Ni", "Ni", "Ni", "Ni", "La", "La", "La", "La"], "cartesian_positions_angstrom": [[10.696, 6.278, -13.293], [3.786, 2.438, -13.308], [7.246, 1.283, -13.06], [4.786, 5.89, -13.05], [6.642, 8.066, -12.539], [10.065, 1.876, -12.595], [8.806, 3.84, -12.317], [7.687, 5.945, -12.248], [9.124, 8.003, -12.278], [11.238, 4.056, -12.303], [6.306, 3.71, -11.941], [0.058, 0.064, -10.446], [12.348, 5.305, -10.339], [10.783, 8.04, -10.296], [9.283, 5.344, -10.278], [7.839, 2.758, -10.226], [10.849, 2.682, -10.256], [7.745, 8.043, -10.233], [6.285, 5.414, -10.203], [4.744, 2.714, -10.169], [4.634, 6.279, -9.86], [7.741, 0.903, -9.839], [10.843, 6.256, -9.702], [3.134, 3.537, -9.664], [1.552, 0.898, -9.645], [4.631, 0.921, -9.638], [6.271, 3.621, -9.597], [7.796, 6.289, -9.566], [9.357, 3.595, -9.56], [4.642, 6.283, -7.825], [7.76, 0.892, -7.816], [10.86, 6.267, -7.769], [3.107, 3.575, -7.738], [1.549, 0.896, -7.737], [4.65, 0.897, -7.72], [6.227, 3.595, -7.689], [7.776, 6.283, -7.682], [9.333, 3.59, -7.681], [13.958, 8.062, -7.225], [3.11, 5.381, -7.218], [6.22, -0.002, -7.212], [6.189, 5.4, -7.188], [7.771, 2.667, -7.178], [4.666, 2.692, -7.171], [1.566, 2.681, -7.152], [3.101, 0.009, -7.151], [9.327, 5.383, -7.138], [-0.009, -0.004, -5.285], [10.877, 2.685, -5.249], [12.427, 5.383, -5.282], [7.762, 8.074, -5.248], [4.66, 2.69, -5.256], [6.2, 5.389, -5.263], [10.878, 8.068, -5.278], [7.768, 2.677, -5.258], [9.324, 5.382, -5.241], [7.765, 0.89, -4.691], [9.318, 3.582, -4.688], [10.879, 6.279, -4.691], [1.542, 0.89, -4.689], [3.109, 3.592, -4.69], [4.652, 6.28, -4.692], [4.665, 0.895, -4.692], [6.216, 3.59, -4.697], [7.76, 6.276, -4.689], [7.765, 0.897, -2.781], [9.318, 3.586, -2.781], [10.871, 6.276, -2.781], [1.553, 0.897, -2.781], [3.106, 3.586, -2.781], [4.659, 6.276, -2.781], [4.659, 0.897, -2.781], [6.212, 3.586, -2.781], [7.765, 6.276, -2.781], [0.0, 0.0, -2.193], [10.871, 2.69, -2.193], [12.424, 5.38, -2.193], [7.765, 8.069, -2.193], [4.659, 2.69, -2.193], [6.212, 5.38, -2.193], [10.871, 8.069, -2.193], [7.765, 2.69, -2.193], [9.318, 5.38, -2.193], [0.0, 0.0, -0.294], [10.871, 2.69, -0.294], [12.424, 5.38, -0.294], [7.765, 8.069, -0.294], [4.659, 2.69, -0.294], [6.212, 5.38, -0.294], [10.871, 8.069, -0.294], [7.765, 2.69, -0.294], [9.318, 5.38, -0.294], [7.765, 0.897, 0.294], [9.318, 3.586, 0.294], [10.871, 6.276, 0.294], [1.553, 0.897, 0.294], [3.106, 3.586, 0.294], [4.659, 6.276, 0.294], [4.659, 0.897, 0.294], [6.212, 3.586, 0.294], [7.765, 6.276, 0.294], [7.765, 0.897, 2.193], [9.318, 3.586, 2.193], [10.871, 6.276, 2.193], [1.553, 0.897, 2.193], [3.106, 3.586, 2.193], [4.659, 6.276, 2.193], [4.659, 0.897, 2.193], [6.212, 3.586, 2.193], [7.765, 6.276, 2.193], [0.0, 0.0, 2.781], [10.871, 2.69, 2.781], [12.424, 5.38, 2.781], [7.765, 8.069, 2.781], [4.659, 2.69, 2.781], [6.212, 5.38, 2.781], [10.871, 8.069, 2.781], [7.765, 2.69, 2.781], [9.318, 5.38, 2.781], [-0.004, 0.002, 4.676], [10.869, 2.692, 4.684], [12.423, 5.382, 4.672], [7.768, 8.069, 4.673], [4.662, 2.69, 4.676], [6.212, 5.378, 4.679], [10.874, 8.07, 4.679], [7.767, 2.688, 4.677], [9.321, 5.377, 4.676], [7.762, 0.899, 5.295], [9.31, 3.588, 5.286], [10.872, 6.277, 5.285], [1.553, 0.89, 5.264], [3.111, 3.592, 5.271], [4.655, 6.277, 5.273], [4.663, 0.895, 5.28], [6.216, 3.581, 5.28], [7.769, 6.274, 5.269], [1.553, 0.886, 7.148], [3.111, 3.6, 7.158], [7.782, 6.276, 7.151], [4.668, 0.892, 7.168], [10.87, 6.279, 7.177], [4.644, 6.284, 7.157], [9.304, 3.588, 7.185], [6.224, 3.568, 7.17], [7.757, 0.906, 7.196], [1.56, 2.685, 7.703], [3.114, -0.006, 7.755], [6.211, 5.38, 7.725], [9.323, 5.39, 7.796], [4.659, 2.687, 7.767], [9.312, -0.0, 7.774], [12.42, 5.391, 7.8], [10.869, 8.061, 7.813], [7.762, 2.689, 7.835], [1.559, 2.673, 9.558], [6.23, 5.389, 9.564], [3.106, 0.002, 9.632], [4.615, 2.702, 9.64], [9.324, 5.353, 9.695], [9.321, 0.017, 9.658], [12.426, 5.39, 9.698], [10.868, 8.053, 9.706], [7.812, 2.698, 9.778], [1.564, 0.903, 10.165], [7.748, 6.264, 10.317], [9.397, 3.582, 10.266], [4.67, 6.286, 10.329], [6.182, 3.6, 10.34], [3.084, 3.593, 10.265], [4.663, 0.892, 10.349], [7.74, 0.874, 10.389], [10.868, 6.271, 10.474], [1.726, 0.876, 12.015], [5.845, 5.264, 12.365], [5.705, 2.097, 12.409], [10.955, 3.892, 12.25], [8.862, 7.19, 12.374], [12.713, 7.511, 12.435], [9.608, 1.604, 13.671], [6.198, 7.67, 13.934], [8.404, 3.629, 13.785], [7.523, 5.742, 14.295], [2.904, 1.594, 13.997], [9.824, 5.498, 14.556], [7.35, 1.522, 14.448], [5.183, 5.75, 15.009], [10.824, 7.598, 14.954], [4.063, 3.661, 14.656], [12.154, 5.625, 15.03], [5.006, 1.577, 15.207], [10.616, 3.116, 15.658], [7.984, 7.578, 16.137], [6.92, 3.782, 16.007], [13.683, 8.134, 15.952], [6.729, 1.022, 17.87], [4.732, 5.597, 17.941], [3.645, 2.327, 17.836], [10.512, 5.841, 17.592], [8.699, 3.595, 18.305], [6.484, 7.745, 18.645], [7.616, 5.687, 18.558], [9.957, 1.627, 18.28], [8.802, 7.738, 19.274], [11.052, 3.691, 19.245], [6.389, 3.69, 19.286], [13.496, 7.79, 19.532], [5.221, 1.685, 20.139], [12.233, 5.732, 20.084], [4.095, 3.717, 20.161], [11.091, 7.724, 20.152], [5.927, 6.025, 21.167], [8.214, 2.146, 20.621], [9.238, 5.311, 20.699], [2.182, 1.325, 20.828]]}, "structure_relaxed_in_r2scan": {"lattice_angstrom": [[9.318, 0.0, 0.0], [4.659, 8.069, 0.0], [-1.467, 1.805, 36.126]], "species": ["La", "La", "La", "La", "Ni", "Ni", "Ni", "Ni", "Ni", "Ni", "Ni", "Al", "Al", "Al", "Al", "Al", "Al", "Al", "Al", "Al", "N", "N", "N", "N", "N", "N", "N", "N", "N", "Al", "Al", "Al", "Al", "Al", "Al", "Al", "Al", "Al", "N", "N", "N", "N", "N", "N", "N", "N", "N", "Al", "Al", "Al", "Al", "Al", "Al", "Al", "Al", "Al", "N", "N", "N", "N", "N", "N", "N", "N", "N", "Al", "Al", "Al", "Al", "Al", "Al", "Al", "Al", "Al", "N", "N", "N", "N", "N", "N", "N", "N", "N", "Al", "Al", "Al", "Al", "Al", "Al", "Al", "Al", "Al", "N", "N", "N", "N", "N", "N", "N", "N", "N", "Al", "Al", "Al", "Al", "Al", "Al", "Al", "Al", "Al", "N", "N", "N", "N", "N", "N", "N", "N", "N", "Al", "Al", "Al", "Al", "Al", "Al", "Al", "Al", "Al", "N", "N", "N", "N", "N", "N", "N", "N", "N", "Al", "Al", "Al", "Al", "Al", "Al", "Al", "Al", "Al", "N", "N", "N", "N", "N", "N", "N", "N", "N", "Al", "Al", "Al", "Al", "Al", "Al", "Al", "Al", "Al", "N", "N", "N", "N", "N", "N", "N", "N", "N", "Ni", "La", "La", "La", "La", "La", "Ni", "Ni", "Ni", "Ni", "Ni", "Ni", "Ni", "Ni", "Ni", "Ni", "Ni", "Ni", "La", "La", "La", "La", "La", "La", "La", "La", "Ni", "Ni", "Ni", "Ni", "Ni", "Ni", "Ni", "Ni", "Ni", "Ni", "Ni", "Ni", "La", "La", "La", "La"], "cartesian_positions_angstrom": [[10.71, 6.24, -13.272], [3.91, 2.337, -13.439], [7.362, 1.224, -13.112], [4.734, 5.832, -13.114], [6.683, 8.019, -12.646], [10.202, 1.881, -12.665], [8.923, 3.821, -12.369], [7.712, 5.917, -12.352], [9.104, 8.001, -12.353], [11.404, 3.965, -12.364], [6.445, 3.755, -12.161], [0.05, 0.035, -10.44], [12.359, 5.311, -10.348], [10.787, 8.049, -10.338], [9.266, 5.343, -10.276], [7.81, 2.765, -10.25], [10.852, 2.694, -10.272], [7.76, 8.047, -10.265], [6.289, 5.38, -10.243], [4.759, 2.739, -10.231], [4.651, 6.265, -9.827], [7.753, 0.904, -9.823], [10.837, 6.258, -9.709], [3.137, 3.545, -9.657], [1.553, 0.895, -9.665], [4.641, 0.936, -9.648], [6.265, 3.615, -9.562], [7.78, 6.292, -9.578], [9.346, 3.586, -9.573], [4.65, 6.276, -7.842], [7.759, 0.895, -7.841], [10.858, 6.269, -7.792], [3.11, 3.574, -7.757], [1.551, 0.896, -7.767], [4.65, 0.907, -7.752], [6.224, 3.593, -7.693], [7.769, 6.284, -7.707], [9.327, 3.587, -7.704], [13.96, 8.062, -7.223], [3.107, 5.384, -7.21], [6.217, -0.001, -7.208], [6.192, 5.399, -7.165], [7.772, 2.666, -7.162], [4.663, 2.693, -7.149], [1.563, 2.681, -7.152], [3.103, 0.012, -7.152], [9.322, 5.384, -7.141], [-0.009, -0.004, -5.298], [10.874, 2.686, -5.26], [12.425, 5.385, -5.291], [7.762, 8.075, -5.26], [4.658, 2.69, -5.258], [6.2, 5.39, -5.264], [10.876, 8.069, -5.29], [7.767, 2.677, -5.263], [9.322, 5.383, -5.252], [7.765, 0.889, -4.683], [9.318, 3.584, -4.679], [10.876, 6.28, -4.685], [1.543, 0.892, -4.683], [3.106, 3.593, -4.681], [4.651, 6.281, -4.684], [4.664, 0.894, -4.682], [6.215, 3.59, -4.684], [7.762, 6.278, -4.679], [7.765, 0.897, -2.781], [9.318, 3.586, -2.781], [10.871, 6.276, -2.781], [1.553, 0.897, -2.781], [3.106, 3.586, -2.781], [4.659, 6.276, -2.781], [4.659, 0.897, -2.781], [6.212, 3.586, -2.781], [7.765, 6.276, -2.781], [0.0, 0.0, -2.193], [10.871, 2.69, -2.193], [12.424, 5.38, -2.193], [7.765, 8.069, -2.193], [4.659, 2.69, -2.193], [6.212, 5.38, -2.193], [10.871, 8.069, -2.193], [7.765, 2.69, -2.193], [9.318, 5.38, -2.193], [0.0, 0.0, -0.294], [10.871, 2.69, -0.294], [12.424, 5.38, -0.294], [7.765, 8.069, -0.294], [4.659, 2.69, -0.294], [6.212, 5.38, -0.294], [10.871, 8.069, -0.294], [7.765, 2.69, -0.294], [9.318, 5.38, -0.294], [7.765, 0.897, 0.294], [9.318, 3.586, 0.294], [10.871, 6.276, 0.294], [1.553, 0.897, 0.294], [3.106, 3.586, 0.294], [4.659, 6.276, 0.294], [4.659, 0.897, 0.294], [6.212, 3.586, 0.294], [7.765, 6.276, 0.294], [7.765, 0.897, 2.193], [9.318, 3.586, 2.193], [10.871, 6.276, 2.193], [1.553, 0.897, 2.193], [3.106, 3.586, 2.193], [4.659, 6.276, 2.193], [4.659, 0.897, 2.193], [6.212, 3.586, 2.193], [7.765, 6.276, 2.193], [0.0, 0.0, 2.781], [10.871, 2.69, 2.781], [12.424, 5.38, 2.781], [7.765, 8.069, 2.781], [4.659, 2.69, 2.781], [6.212, 5.38, 2.781], [10.871, 8.069, 2.781], [7.765, 2.69, 2.781], [9.318, 5.38, 2.781], [-0.004, 0.002, 4.68], [10.869, 2.693, 4.689], [12.423, 5.382, 4.676], [7.769, 8.07, 4.677], [4.662, 2.691, 4.68], [6.213, 5.378, 4.684], [10.874, 8.072, 4.682], [7.767, 2.689, 4.682], [9.32, 5.377, 4.68], [7.763, 0.9, 5.288], [9.312, 3.589, 5.28], [10.872, 6.279, 5.274], [1.554, 0.891, 5.258], [3.112, 3.593, 5.266], [4.656, 6.278, 5.266], [4.664, 0.898, 5.272], [6.216, 3.582, 5.275], [7.77, 6.276, 5.263], [1.554, 0.888, 7.15], [3.112, 3.6, 7.166], [7.785, 6.279, 7.155], [4.669, 0.897, 7.173], [10.871, 6.281, 7.176], [4.644, 6.283, 7.161], [9.305, 3.587, 7.191], [6.225, 3.565, 7.176], [7.76, 0.907, 7.202], [1.561, 2.685, 7.693], [3.115, -0.001, 7.737], [6.213, 5.38, 7.707], [9.326, 5.388, 7.774], [4.66, 2.69, 7.761], [9.316, -0.0, 7.758], [12.419, 5.393, 7.78], [10.868, 8.063, 7.795], [7.764, 2.69, 7.822], [1.558, 2.672, 9.561], [6.241, 5.386, 9.553], [3.107, 0.01, 9.628], [4.616, 2.707, 9.657], [9.326, 5.356, 9.691], [9.325, 0.01, 9.658], [12.413, 5.39, 9.698], [10.863, 8.06, 9.709], [7.806, 2.692, 9.793], [1.566, 0.9, 10.158], [7.757, 6.274, 10.271], [9.393, 3.583, 10.246], [4.67, 6.28, 10.29], [6.188, 3.605, 10.327], [3.074, 3.595, 10.242], [4.657, 0.901, 10.322], [7.752, 0.862, 10.347], [10.862, 6.274, 10.427], [1.713, 0.898, 12.022], [5.783, 5.264, 12.322], [5.645, 2.073, 12.5], [10.941, 3.84, 12.282], [8.857, 7.199, 12.368], [12.656, 7.583, 12.449], [9.667, 1.569, 13.797], [6.212, 7.635, 13.921], [8.443, 3.568, 13.839], [7.469, 5.648, 14.238], [2.826, 1.589, 14.078], [9.782, 5.518, 14.564], [7.362, 1.532, 14.529], [5.142, 5.716, 15.001], [10.787, 7.629, 15.049], [4.032, 3.64, 14.685], [12.11, 5.64, 15.043], [4.99, 1.618, 15.317], [10.621, 3.235, 15.788], [8.02, 7.516, 16.079], [6.932, 3.81, 16.053], [13.736, 8.05, 16.014], [6.809, 1.176, 17.977], [4.66, 5.374, 17.988], [3.606, 2.107, 17.966], [10.529, 5.986, 17.796], [8.727, 3.644, 18.468], [6.416, 7.715, 18.652], [7.578, 5.695, 18.652], [9.944, 1.666, 18.382], [8.755, 7.747, 19.384], [11.079, 3.7, 19.304], [6.409, 3.671, 19.425], [13.399, 7.749, 19.443], [5.23, 1.677, 20.336], [12.222, 5.731, 20.205], [4.083, 3.701, 20.246], [11.055, 7.726, 20.285], [5.805, 6.029, 21.24], [8.258, 2.101, 20.786], [9.195, 5.37, 20.859], [2.183, 1.245, 20.899]]}}], "run_times": ["structure search with the learned potential PET-MAD (215 atoms): 813 s on 16 vCPUs (Intel Xeon).", "r²SCAN relaxation in our DFT code (215 atoms): 520 s on 16 vCPUs (Intel Xeon).", "r²SCAN single point in our DFT code (215 atoms): 3,053 s on 16 vCPUs (Intel Xeon)."]}